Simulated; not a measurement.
{"formula": "In2Ga8Al", "space_group": "P4/mmm", "property": "electric field gradients and quadrupole couplings", "method": {"name": "r²SCAN", "program": "dft", "known_error": "In our tests on 74 crystals, 83 quadrupole couplings of various elements lay typically 10% from the measured ones, and within 25% four times in five, though small ones can be far off."}, "notes": ["The gradients are for atoms at rest. Vzz is the tensor's principal value of largest size. A coupling is the size of eQVzz/h, for the isotope's tabulated quadrupole moment Q (Stone, IAEA, INDC(NDS)-0833, 2021). A site's number counts its element's sites in the structure's order.", "Spin–orbit coupling is left out, which can move the gradients at and beside In. In our tests it moved some heavy elements' by next to nothing, and Bi's in Bi₂Se₃ by over half."], "caution": "Some of these results are doubtful; see the notes after them.", "structure": {"cell": {"a": 3.899, "c": 14.67}, "sites": [["In", "2g", 0, 0, 0.3384], ["Ga", "2e", 0, 0.5, 0.5], ["Ga", "2h", 0.5, 0.5, 0.2574], ["Ga", "4i", 0, 0.5, 0.1254], ["Al", "1a", 0, 0, 0]], "relaxed_in": "r²SCAN", "starting_structure": "a calculated one from the Alexandria database"}, "values": {"sites": {"In": {"Vzz_1e21_V_per_m2": 0.76, "asymmetry": 0.0, "isotope": "115In", "quadrupole_coupling_size_MHz": 14.3, "highest_NQR_line_MHz": 2.38}, "Ga1": {"Vzz_1e21_V_per_m2": 5.13, "asymmetry": 0.2, "isotope": "69Ga", "quadrupole_coupling_size_MHz": 21.2, "highest_NQR_line_MHz": 10.7}, "Ga2": {"Vzz_1e21_V_per_m2": -0.14, "asymmetry": 0.0, "isotope": "69Ga", "quadrupole_coupling_size_MHz": 0.592, "highest_NQR_line_MHz": 0.296}, "Ga3": {"Vzz_1e21_V_per_m2": -1.59, "asymmetry": 0.66, "isotope": "69Ga", "quadrupole_coupling_size_MHz": 6.59, "highest_NQR_line_MHz": 3.52}, "Al": {"Vzz_1e21_V_per_m2": -0.55, "asymmetry": 0.0, "Vzz_axis": "along c", "isotope": "27Al", "quadrupole_coupling_size_MHz": 1.94, "highest_NQR_line_MHz": 0.581}}}, "ground_state": {"method": "r²SCAN", "program": "dft", "energy_above_hull_meV_per_atom": 106, "magnetic_order": "none"}, "notes_on_the_results": {"notes": ["At Al, a coarser mesh of k-points changes the gradient by 9%.", "By Löwdin's projections, Al's p orbital along the axis of Vzz holds 0.68 electrons, and the two across it 0.66 each on average. These counts move charge from anions to cations, so they compare only between sites with like neighbours, and to about 0.03 electron. In our tests an imbalance of under 0.2 electron followed the gradient poorly.", "At In, Ga1, Ga2 and Ga3, a coarser mesh of k-points may change the gradient by up to a quarter, or by 0.04 × 10²¹ V/m² where it is small.", "The remaining notes are on the crystal's structure and ground state.", "The crystal's relaxation moved far from the starting structure."]}, "run_times": {"this_property": ["r²SCAN single point with electric field gradients (11 atoms, 768 k-points): 14 s on 16 vCPUs (Intel Xeon).", "r²SCAN single point with electric field gradients (11 atoms, 392 k-points): 23 s on 4 vCPUs (Intel Xeon).", "r²SCAN single point (11 atoms, 392 k-points): 57 s on 4 vCPUs (Intel Xeon).", "Together these used 9.1 vCPU-minutes."]}}